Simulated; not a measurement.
{"material": "Fm-3m BaF₂(111) on Fm-3m NbN(100)", "what": "A dielectric film's permittivity, and the inverse capacitance of its ideal interface, calculated in r²SCAN+rVV10", "check_against_measurements": "The interface capacitance from this method failed its check against measurements, so it is only an ideal, abrupt interface's and shouldn't be taken for a real device's. On six measured capacitors it did worse than guessing, being about 60 m²/F too low for two of amorphous Al₂O₃, for which sapphire stood in, and from 7 too low to 9 too high for the others. The permittivities were far better than guessing, but also missed the bars that were set beforehand: the static one through a few crystals with soft modes, and the electronic one narrowly.", "cell": {"method": "Both lattices are from r²SCAN+rVV10 in VASP, and the electrode is strained to fit the film. This is the pair's smallest fit, whose faces needn't be those that would grow. The learned potential PET-MAD, with D3's dispersion, relaxed 32 placings and chose the endings and how the two lie. r²SCAN+rVV10 in our DFT code then relaxed the stack to 0.01 eV/Å, within any symmetry that it nearly had, and with the electrode's last 3 Å held where that potential left it. The DFT runs have no spin. It wasn't searched for unstable modes, and nothing tests whether the two would react.", "film": {"bulk_lattice_lengths_A": [6.155, 6.155, 6.155], "atoms": 54, "thickness_between_outer_atoms_A": 19.6, "plane_at_the_interface_before_relaxing": "3 F"}, "electrode": {"bulk_lattice_lengths_A": [4.404, 4.404, 4.404], "atoms": 50, "thickness_between_outer_atoms_A": 9.1, "plane_at_the_interface_before_relaxing": "5 Nb and 5 N", "strain_in_the_plane": "+2.7% and −1.2%"}, "shortest_distance_across": "2.23 Å, from the electrode's Nb to the film's F"}, "definitions": "The permittivity is along the film's normal. For a film of thickness t, 1/C per area is t/(ε ε₀) plus this one interface's inverse capacitance, and a capacitor's other interface adds its own. t counts from where the film would begin if all its atoms had the density of its middle, and each Å by which that plane is moved into the film adds 11.29/ε m²/F. A negative value only means that the film acts thinner than t. The added oxide thickness is the same quantity in Å of SiO₂. The electrode's imperfect screening is included. A small part of that, the Fermi level's rise within its bands, was worked out from its levels outside the program. Here t counts from 1.26 Å above the electrode's highest atom. Our DFT code's own output counts t from the input's dielectric_boundary, midway between the two sides, and lacks that small part, so it prints another value.", "with_relaxed_ions": {"method": "r²SCAN+rVV10, on 6×3 k-points with 0.15 eV of Gaussian smearing. A charged sheet over the film draws in 3×10¹² electrons per cm², and the values come from a straight line through the potential's change in the film. The ions relax in its field, at 0 K, with the film free along its normal and in shear but clamped in its plane. Constant forces cancel those that the first relaxation left.", "program": "Our DFT code (PAW, 500 eV)", "known_error": "The permittivity was a median of 4% from measurements at room temperature, on 39 crystals, but four of the five measured above 30 came out 18 to 110% too high. The inverse capacitance failed its check, and in trials on about 40 stacks a thicker film, a tighter relaxation or an electrode's finer k-mesh moved it by up to 0.8 m²/F, but for one that then fell into another structure.", "errors_from_the_lines_bend_and_any_leak_alone": {"permittivity": 0.02, "inverse_capacitance_m2_per_F": 0.04}, "static_permittivity": 7.4, "inverse_interface_capacitance_m2_per_F": -0.6, "added_oxide_thickness_A": -0.2}, "with_frozen_ions": {"method": "r²SCAN+rVV10, on 6×3 k-points with 0.15 eV of Gaussian smearing. A charged sheet over the film draws in 3×10¹² electrons per cm², and the values come from a straight line through the potential's change in the film. The ions are frozen.", "program": "Our DFT code (PAW, 500 eV)", "known_error": "The permittivity was 5% too high on average, against 36 measured crystals. This inverse capacitance wasn't compared with measurements. A k-mesh twice as fine moved it by up to 0.3 m²/F on ten electrodes. VASP repeated it within 0.5 on five of the six stacks that had a value in both codes.", "errors_from_the_lines_bend_and_any_leak_alone": {"permittivity": 0.002, "inverse_capacitance_m2_per_F": 0.04}, "electronic_permittivity": 2.3, "inverse_interface_capacitance_m2_per_F": 1.0, "added_oxide_thickness_A": 0.3}, "bulk_crystal": {"method": "The dielectric response of the film's bulk crystal in r²SCAN+rVV10, along the film's normal, at 0 K and in a fixed cell", "program": "our DFT code", "known_error": "Against measurements, the electronic value was 5% too high on average (41 crystals). The static one was a median of 5% off (43), but up to 60% too high where a mode is soft, and over three times too high in rutile.", "pressure_at_this_lattice_GPa": 0.2, "static_permittivity": 7.33, "electronic_permittivity": 2.3}, "structure": {"about": "As relaxed above. The first 54 atoms are the film's.", "cell_in_the_plane_A": [[4.352, 0.0], [-2.176, 11.308]], "symbols": "F Ba F F Ba F F Ba F F Ba F F Ba F F Ba F F Ba F F Ba F F Ba F F Ba F F Ba F F Ba F F Ba F F Ba F F Ba F F Ba F F Ba F F Ba F Nb N Nb N Nb N Nb N Nb N Nb N Nb N Nb N Nb N Nb N Nb N Nb N Nb N Nb N Nb N Nb N Nb N Nb N Nb N Nb N Nb N Nb N Nb N Nb N Nb N", "positions_A": "-2.25 11.20 36.74; 2.11 1.15 35.93; -0.07 2.41 35.03; 2.11 1.15 33.30; -0.07 2.41 32.39; -0.07 -0.11 31.49; -0.07 2.40 29.71; -0.07 -0.11 28.82; 2.11 1.15 27.92; -0.07 -0.11 26.15; 2.10 1.15 25.25; -0.07 2.40 24.36; 2.10 1.14 22.58; -0.07 2.40 21.68; -0.08 -0.13 20.78; -0.08 2.56 19.05; -0.09 -0.13 18.16; 2.09 1.14 17.93; 2.11 3.66 36.74; -0.07 4.92 35.93; 2.11 6.18 35.02; -0.07 4.92 33.30; 2.11 6.17 32.39; 2.11 3.66 31.49; 2.11 6.17 29.71; 2.11 3.66 28.82; -0.07 4.92 27.93; 2.10 3.66 26.15; -0.07 4.91 25.27; 2.10 6.17 24.38; -0.07 4.91 22.60; 2.10 6.17 21.72; 2.10 3.68 20.80; 2.11 6.15 19.07; 2.10 3.68 18.17; -0.06 5.04 17.12; -0.07 7.43 36.74; 2.11 8.69 35.93; -0.07 9.95 35.02; 2.11 8.69 33.30; -0.07 9.94 32.39; -0.07 7.43 31.49; -0.07 9.94 29.71; -0.07 7.43 28.82; 2.11 8.69 27.93; -0.07 7.43 26.15; 2.10 8.69 25.26; -0.07 9.94 24.36; 2.10 8.69 22.59; -0.08 9.93 21.69; -0.07 7.41 20.81; -0.08 9.82 19.02; -0.07 7.39 18.13; 2.10 8.40 17.12; -0.05 1.18 6.28; 2.13 1.18 6.00; 2.12 1.19 8.19; -0.06 1.19 8.38; 0.05 1.00 10.51; 2.19 1.33 10.42; 2.02 0.98 12.58; -0.16 1.26 12.63; -0.05 1.08 14.64; 2.11 1.06 14.94; -0.05 5.71 6.28; 2.13 5.71 6.00; 2.12 5.72 8.19; -0.06 5.72 8.38; -0.13 5.85 10.67; 2.05 5.78 10.43; 2.21 5.51 12.70; 0.02 5.78 12.88; -0.08 5.23 14.88; 2.13 5.47 14.97; 2.13 3.44 6.28; -0.05 3.45 6.00; -0.05 3.45 8.19; 2.12 3.45 8.38; 2.16 3.66 10.59; -0.04 3.48 10.52; -0.15 3.48 12.76; 2.03 3.22 12.65; 2.11 3.24 14.66; -0.06 3.15 15.07; -0.05 10.23 6.28; 2.13 10.23 6.00; 2.12 10.24 8.19; -0.06 10.24 8.38; -0.16 10.40 10.56; 2.05 10.13 10.53; 2.22 10.02 12.78; 0.14 10.11 12.69; -0.14 10.21 14.70; 2.06 10.30 15.10; 2.13 7.97 6.28; -0.05 7.97 6.00; -0.05 7.98 8.19; 2.12 7.98 8.38; 2.16 7.90 10.65; -0.03 8.10 10.42; -0.12 7.90 12.60; 2.06 7.78 12.84; 2.13 8.19 14.89; -0.07 8.00 15.02"}, "run_times": ["structure search with the learned potential PET-MAD and D3 (104 atoms): 152 s on 16 vCPUs (AMD EPYC).", "r²SCAN+rVV10 relaxation of the stack in our DFT code (104 atoms): 686 s on 16 vCPUs (AMD EPYC).", "r²SCAN+rVV10 gating of the stack with frozen ions in our DFT code (104 atoms): 750 s on 16 vCPUs (AMD EPYC).", "r²SCAN+rVV10 gating of the stack with relaxed ions in our DFT code (104 atoms): 1,404 s on 32 vCPUs (AMD EPYC).", "r²SCAN+rVV10 dielectric response of the bulk crystal in our DFT code (3 atoms): 16 s on 16 vCPUs (AMD EPYC)."]}